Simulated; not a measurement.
{"formula": "Sr2NiPdO5", "space_group": "Cmc2_1", "property": "electric field gradients and quadrupole couplings", "method": {"name": "r²SCAN+U (U = 2.4 eV on Ni)", "program": "our DFT code", "known_error": "In our tests on 74 crystals, none a known magnet or with a U, 83 quadrupole couplings lay typically 10% from the measured ones, but small ones can be far off, and in four salts with nearly degenerate d orbitals Fe's Mössbauer splittings were mostly 1.6 to 3 times too large."}, "notes": ["The gradients are for atoms at rest. Vzz is the tensor's principal value of largest size. A coupling is the size of eQVzz/h, for the isotope's tabulated quadrupole moment Q (Stone, IAEA, INDC(NDS)-0833, 2021). A site's number counts its element's sites in the structure's order.", "The gradient at Ni is less sure than the known error says. In our repeats of gradients over 0.3 × 10²¹ V/m² that passed our other checks, our DFT code's and VASP's sizes differed by over a quarter at 17 of 48 sites of Ni and 12 of 44 of Ir, against 4% of all others.", "The gradients are those of the magnetic state, whose order, uneven filling of the orbitals or slight distortion can give a site a gradient or an asymmetry that the structure's symmetry forbids. Where it makes a site's atoms differ, the largest is given. An NQR line leaves out the hyperfine field of that order, which would split it.", "The remaining notes are on the crystal's structure and ground state.", "In our tests on oxides of divalent Mn or Ni, the gap in r²SCAN with a U was mostly too narrow, by up to 1.8 eV.", "r²SCAN+U can choose the wrong magnetic order, or give one to a crystal that really has none."], "caution": "The crystal's structure or ground state is in some doubt; see the notes after the results.", "values": {"sites": {"Sr1": {"Vzz_1e21_V_per_m2": -13.6, "asymmetry": 0.27, "isotope": "87Sr", "quadrupole_coupling_size_MHz": 100, "highest_NQR_line_MHz": 16.6}, "Sr2": {"Vzz_1e21_V_per_m2": -4.98, "asymmetry": 0.29, "isotope": "87Sr", "quadrupole_coupling_size_MHz": 36.7, "highest_NQR_line_MHz": 6.08}, "Ni": {"Vzz_1e21_V_per_m2": 7.99, "asymmetry": 0.37, "isotope": "61Ni", "quadrupole_coupling_size_MHz": 31.3, "highest_NQR_line_MHz": 16.0}, "Pd": {"Vzz_1e21_V_per_m2": null}, "O1": {"Vzz_1e21_V_per_m2": 9.0, "asymmetry": 0.67, "Vzz_axis": "along b (towards a neighbouring Pd)", "isotope": "17O", "quadrupole_coupling_size_MHz": 5.57, "highest_NQR_line_MHz": 1.56}, "O2": {"Vzz_1e21_V_per_m2": -14.7, "asymmetry": 0.45, "Vzz_axis": "at 88° to its shortest bond (to Pd)", "isotope": "17O", "quadrupole_coupling_size_MHz": 9.1, "highest_NQR_line_MHz": 2.63}, "O3": {"Vzz_1e21_V_per_m2": -10.3, "asymmetry": 0.66, "Vzz_axis": "at 84° to its shortest bond (to Pd)", "isotope": "17O", "quadrupole_coupling_size_MHz": 6.39, "highest_NQR_line_MHz": 1.79}, "O4": {"Vzz_1e21_V_per_m2": 15.3, "asymmetry": 0.15, "Vzz_axis": "towards a neighbouring Pd", "isotope": "17O", "quadrupole_coupling_size_MHz": 9.5, "highest_NQR_line_MHz": 2.84}, "O5": {"Vzz_1e21_V_per_m2": 3.95, "asymmetry": 0.58, "Vzz_axis": "towards a neighbouring Ni", "isotope": "17O", "quadrupole_coupling_size_MHz": 2.44, "highest_NQR_line_MHz": 0.692}}}, "structure": {"cell": {"a": 3.249, "b": 13.791, "c": 10.681}, "sites": [["Sr", "4a", 0, 0.0905, 0], ["Sr", "4a", 0, 0.1349, 0.3591], ["Ni", "4a", 0, 0.4519, 0.2134], ["Pd", "4a", 0, 0.2186, 0.6349], ["O", "4a", 0, 0.0733, 0.6068], ["O", "4a", 0, 0.2697, 0.0152], ["O", "4a", 0, 0.3045, 0.2504], ["O", "4a", 0, 0.3644, 0.6715], ["O", "4a", 0, 0.4997, 0.3775]], "relaxed_in": "r²SCAN+U (U = 2.4 eV on Ni)", "starting_structure": "a calculated one from the Alexandria database"}, "ground_state": {"method": "r²SCAN+U", "program": "our DFT code", "energy_above_hull_meV_per_atom": 104, "magnetic_order": "antiferromagnetic"}, "notes_on_the_results": {"notes": ["In 10²¹ V/m², Vzz comes out as −10.9 (asymmetry 0.01) at Pd. That isn't given as a value, since it's what is left of large parts that cancel, on which our codes have disagreed.", "By Löwdin's projections, O2's p orbital along the axis of Vzz holds 1.85 electrons, and the two across it 1.51 each on average; O3's p orbital along the axis of Vzz holds 1.80 electrons, and the two across it 1.54 each on average; O4's p orbital along the axis of Vzz holds 1.42 electrons, and the two across it 1.77 each on average. These counts move charge from anions to cations, so they compare only between sites with like neighbours, and to about 0.03 electron. In our tests such counts followed large changes of a gradient, but not always those of about 10%.", "The remaining notes are on the crystal's structure and ground state.", "The electrons with a U may settle in several states, and this is the lowest that a search found in this cell."]}, "run_times": {"this_property": ["Our DFT code, r²SCAN+U single point with electric field gradients (36 atoms, 96 k-points, spin-polarised): 3.4 min on 16 vCPUs (AMD EPYC).", "Our DFT code, r²SCAN+U single point (36 atoms, 96 k-points, spin-polarised): 3.0 min on 16 vCPUs (AMD EPYC).", "Together these used 1.7 vCPU-hours."]}}